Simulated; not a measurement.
{"formula": "P4S10", "space_group": "P-1", "property": "band gap under pressure", "method": {"name": "r²SCAN+rVV10, from cells of slightly less and more volume with the shape and atoms relaxed, at 0 K", "program": "dft", "known_error": "In our tests of r²SCAN on nine mostly stiff crystals without moments, the gap's dE/d ln V was on average 1.0 eV from the measured one and its dE/dP 7 meV per GPa, though a soft crystal's error per GPa can be many times that."}, "notes": ["Its molecules, chains or layers are only weakly bound to one another, so the modulus, and any slope per GPa, is rough.", "The remaining notes are on the crystal's structure and ground state.", "In a crystal of molecules, the gap in r²SCAN+rVV10 was typically 35 to 45% narrower than by G₀W₀ in our tests."], "caution": "The crystal's structure or ground state is in some doubt; see the notes after the results.", "values": {"gap_slope_with_pressure_meV_per_GPa": -233, "gap_slope_with_log_volume_eV": 2.39, "least_direct_gap_slope_with_log_volume_eV": 2.35, "hydrostatic_bulk_modulus_GPa": 10.3}, "structure": {"cell": {"a": 9.062, "b": 9.178, "c": 9.206, "alpha": 92.58, "beta": 101.36, "gamma": 109.86}, "sites": [["P", "2i", 0.0933, 0.3397, 0.2853], ["P", "2i", 0.1819, 0.8464, 0.0403], ["P", "2i", 0.2563, 0.5836, 0.8136], ["P", "2i", 0.2692, 0.9387, 0.7014], ["S", "2i", 0.0093, 0.4866, 0.7122], ["S", "2i", 0.0224, 0.8403, 0.5968], ["S", "2i", 0.0643, 0.2508, 0.0627], ["S", "2i", 0.2077, 0.9287, 0.2425], ["S", "2i", 0.2868, 0.674, 0.0366], ["S", "2i", 0.2954, 0.0279, 0.9233], ["S", "2i", 0.3187, 0.43, 0.3749], ["S", "2i", 0.3445, 0.4221, 0.8075], ["S", "2i", 0.3738, 0.107, 0.5988], ["S", "2i", 0.3731, 0.7653, 0.6976]], "relaxed_in": "r²SCAN+rVV10", "starting_structure": "a calculated one from the Materials Project"}, "ground_state": {"method": "r²SCAN+rVV10", "program": "dft", "energy_above_hull_meV_per_atom": 0, "band_gap_eV": 2.65, "magnetic_order": "none"}, "notes_on_the_results": {"notes": ["With 2% less and more volume (steps of 0.02 in ln V), and the shape and atoms relaxed, the pressure changes by +0.22 and −0.19 GPa, which is a bulk modulus of 10.3 GPa. Each 1% of volume changes a by 0.41%, b by 0.28% and c by 0.35%, and the angles too.", "The r²SCAN+rVV10 gap changes by −48 meV when squeezed and by +48 meV when stretched, so dE/d ln V is 2.39 eV and dE/dP is −232.7 meV per GPa.", "The least direct gap changes by −47 meV when squeezed and by +47 meV when stretched, so its dE/d ln V is 2.35 eV and its dE/dP is −228.4 meV per GPa.", "The remaining notes are on the crystal's structure and ground state.", "Learned potentials relaxed some other structures of this formula and put them higher, and DFT didn't calculate them, so one may still be lower."]}, "run_times": {"this_property": ["r²SCAN+rVV10 relaxation in a fixed cell, 11 runs (28 atoms, 60 k-points): from 37 s (3 steps) to 98 s (5 steps) on 16 vCPUs (Intel Xeon), summing to 12 min.", "r²SCAN+rVV10 single point with band energies, 3 runs (28 atoms, 18 k-points, bands at 59 k-points): 28 to 48 s each on 16 vCPUs (Intel Xeon), summing to 1.9 min.", "Together these used 3.6 vCPU-hours."]}}